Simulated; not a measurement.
{"conductor": "Zr (hcp)", "boundary": "(11-23)[1-100] symmetric tilt boundary", "disorientation_deg": 86, "series": ["The resistance of grain boundaries in Zr (hcp): symmetric tilt about [1-100]", "The resistance of grain boundaries in Zr (hcp): twins by 180° about the boundary's normal", "The resistance of the (11-23)[1-100] symmetric tilt boundary in hcp conductors"], "method": "Landauer transmission at zero bias between two semi-infinite perfect crystals, from plane-wave PAW DFT in our DFT code, in r²SCAN, PBEsol and LAK (the meta-GGA of Lebeda, Aschebrock and Kümmel), all on one structure. The junction's potential comes from a slab of 94 atoms, with about 15 Å or more of each crystal, k-points that span 38 Å or more, a Gaussian smearing of 0.1 eV and no search for lower electronic states. Each crystal's potential comes from a bulk run of its own. The plane waves fade out smoothly around 300 eV in r²SCAN, 300 eV in PBEsol and 570 eV in LAK. The conductance per area, G, is averaged over the electrons' energies at 300 K, with the atoms at rest, and is summed over 723 inequivalent k-points in r²SCAN, which the program refined. With G₁ and G₂ the perfect crystals' ballistic conductances, the specific resistance is 1/G − (1/G₁ + 1/G₂)/2, a formula that takes the arriving electrons' directions to be randomised. 1 fΩ m² is 10⁻¹⁵ Ω m². In r²SCAN, PBEsol and LAK we left out the program's second self-consistent run, at 300 K and on refined k-points.", "structure_found_by": "The clean boundary is flat, ordered and at 0 K. 5,398 trials on interatomic potentials, ranked by the learned potential PET-MAD, proposed its forms. r²SCAN relaxed the best in a periodic bicrystal, whose boundaries are about 14 Å apart, and this is the lowest that ended soundly, or the simplest that ties with it. It was then set between two perfect crystals at r²SCAN's lattice, which were held at the offset of that bicrystal's grains, and r²SCAN relaxed the 26 Å between them again, in a slab with about 7 Å or more of each.", "tests": "On 15 ordered grain boundaries in 11 conductors, 25 Å of each crystal in the slab changed the resistance by at most 0.5%. Relaxing a region about 10 Å thicker around each of those boundaries changed its resistance by at most 2%. As a second code, SIESTA with TBtrans repeated 200 of our smaller ordered boundaries in PBEsol, on the same structures and by the same formula. Of those, 95 had a guest, and 183 were drawn at random. It gave no result on 2 more. Our DFT code's whole resistance differed from SIESTA's by a median 1.3%, and by at most 20%.", "lab_check": "This method missed its lab check. As a share of what measured polycrystals show for each boundary crossed, which is itself uncertain by up to twofold, the median resistance of clean coincidence boundaries was about 90% in Al, 20% in Cu and 20% in Ni. Against less certain measurements it was about 50% in Au and 80% in Mo. Aluminium's coherent twin resisted 9 times as much as in its one measurement, in each of two programs. Earlier studies by this method missed too, as real boundaries in bulk metals resisted more than the calculated ones.", "doubts": ["Some of these results are doubtful; see the notes after them."], "results": {"r²SCAN": {"specific_resistance_fOhm_m2": 4.23, "conductance_per_fOhm_m2": 0.1642, "perfect_crystal's_ballistic_conductance_per_fOhm_m2": 0.538, "percent_of_channels_reflected": 69.5, "program's_estimate_of_the_k_sum's_error_in_the_conductance_percent": 0.8}, "PBEsol": {"specific_resistance_fOhm_m2": 3.78, "conductance_per_fOhm_m2": 0.1814, "perfect_crystal's_ballistic_conductance_per_fOhm_m2": 0.576, "percent_of_channels_reflected": 68.5, "program's_estimate_of_the_k_sum's_error_in_the_conductance_percent": 0.8}, "LAK": {"specific_resistance_fOhm_m2": 4.71, "conductance_per_fOhm_m2": 0.1504, "perfect_crystal's_ballistic_conductance_per_fOhm_m2": 0.515, "percent_of_channels_reflected": 70.8, "program's_estimate_of_the_k_sum's_error_in_the_conductance_percent": 0.8}}, "range_across_methods_as_percent_of_their_mean": 21.9, "resistivity_that_one_such_boundary_across_a_line_every_10_nm_would_add_uOhm_cm": {"r²SCAN": 42.3, "PBEsol": 37.8, "LAK": 47.1}, "copper_calculated_likewise": {"boundary": "Σ5 (210)[001] symmetric tilt boundary", "specific_resistance_fOhm_m2": {"r²SCAN": 0.142, "PBEsol": 0.14, "LAK": 0.146}, "this_boundary's_over_that": {"r²SCAN": 30, "PBEsol": 27, "LAK": 32}}, "the_boundary": {"about": "In r²SCAN, for the clean boundary in the periodic bicrystal. A bond joins atoms within 3.9 Å. An atom is disturbed if its neighbours lie, as a root mean square, over a tenth of the shortest bond from their places in either grain. The grains are distorted even in their middles, so the bicrystal's two boundaries interact. ", "lattice_constants_A": [3.245, 3.245, 5.154], "energy_J_m2": 0.68, "excess_volume_A3_per_A2": 0.14, "repeat's_area_A2": 39.8, "the_boundary's_plane_is": "no mirror or glide plane", "disturbed_atoms_per_nm2": 30.1, "net_bonds_missing_per_nm2": 2.5, "shortest_distances_A": {"bicrystal": {"Zr–Zr": 2.87}, "bulk": {"Zr–Zr": 3.19}}}, "its_electrons": {"method": "r²SCAN", "percent_reflected_at_0.15_eV_below_the_Fermi_level_at_it_and_0.15_eV_above": [69, 69, 69]}, "structure": {"repeat_in_the_plane_A": [[5.6207, 0.0, 0.0], [2.8103, 7.0893, 0.0]], "lower_crystal": {"fills_the_heights_below_A": 0.662, "vectors_A": [[5.6207, 0.0, 0.0], [2.8103, 7.0893, 0.0], [2.8103, 1.1141, 1.1796]], "atoms_A": [["Zr", 4.741, 1.671, 8.624], ["Zr", 6.614, 3.545, 6.855]]}, "atoms_between_A": [["Zr", 6.609, 5.063, 0.956], ["Zr", 1.931, 2.074, 1.529], ["Zr", 3.804, 6.17, 2.127], ["Zr", 4.734, 3.183, 2.735], ["Zr", 3.806, 0.203, 3.317], ["Zr", 1.946, 4.303, 3.903], ["Zr", 1.009, 1.318, 4.468], ["Zr", 4.746, 5.4, 5.073], ["Zr", 3.824, 2.423, 5.719], ["Zr", 7.56, 6.537, 6.257], ["Zr", 6.596, 3.533, 6.838], ["Zr", 1.909, 0.563, 7.414], ["Zr", 3.842, 4.64, 7.979], ["Zr", 4.769, 1.611, 8.789], ["Zr", 6.667, 5.788, 9.179], ["Zr", 2.003, 2.75, 9.692], ["Zr", 3.944, 6.864, 10.416], ["Zr", 4.707, 3.931, 10.835], ["Zr", 3.671, 0.92, 12.026], ["Zr", 7.395, 4.988, 12.177], ["Zr", 0.827, 2.006, 12.394], ["Zr", 4.215, 3.49, 13.71], ["Zr", 4.215, 6.417, 13.71], ["Zr", 1.983, 2.006, 15.026], ["Zr", 6.656, 4.988, 15.242], ["Zr", 4.76, 0.92, 15.394], ["Zr", 3.724, 3.931, 16.585], ["Zr", 4.487, 6.864, 17.004], ["Zr", 6.428, 2.75, 17.728], ["Zr", 7.385, 5.788, 18.241], ["Zr", 3.662, 1.611, 18.63], ["Zr", 4.589, 4.64, 19.44], ["Zr", 0.901, 0.563, 20.006], ["Zr", 1.835, 3.533, 20.582], ["Zr", 6.492, 6.537, 21.163], ["Zr", 4.607, 2.423, 21.701], ["Zr", 3.685, 5.4, 22.347], ["Zr", 1.801, 1.318, 22.952], ["Zr", 6.485, 4.303, 23.517], ["Zr", 4.625, 0.203, 24.103], ["Zr", 3.697, 3.183, 24.685], ["Zr", 4.627, 6.17, 25.293], ["Zr", 0.879, 2.074, 25.89], ["Zr", 7.443, 5.063, 26.464]], "upper_crystal": {"fills_the_heights_above_A": 26.758, "vectors_A": [[-5.6207, 0.0, 0.0], [-2.8103, -7.0893, 0.0], [-2.8103, -1.1141, 1.1796]], "atoms_A": [["Zr", 3.69, 5.418, 22.334], ["Zr", 1.817, 3.545, 20.565]]}}, "notes_on_the_results": {"doubts": ["A lower candidate was set aside, since its grains had distorted to their middles or its relaxation hadn't ended."]}, "run_times": ["r²SCAN relaxation between two leads, in our DFT code (68 atoms): 129 s on 32 vCPUs (AMD EPYC 9755).", "r²SCAN transmission in our DFT code (94 atoms): 1,395 s on 32 vCPUs (AMD EPYC).", "PBEsol transmission in our DFT code (94 atoms): 1,772 s on 32 vCPUs (AMD EPYC 9755).", "LAK transmission in our DFT code (94 atoms): 2,165 s on 32 vCPUs (AMD EPYC 9755)."]}